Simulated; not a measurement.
{"series": "A molecule parts over two of the surface's atoms (the etchant: HCl; the proton's relay: none; the atoms to which its halves are drawn: a cation and OH)", "what_changes": "the surface and its site", "about": "These values are gathered from the members' own records, and the series may have further members that aren't given here. A pair of members is compared in the methods that have both. The methods disagree on it if two put it in opposite orders, each by more than any stated margin, and it's otherwise too close to tell if one is within that margin. Signs are counted likewise. A percentage is null where the mean size is within the margin. Agreement between methods doesn't show that they're right.", "quantities": [{"quantity": "the barrier from the lowest earlier minimum on the surface to the saddle, in eV", "methods_and_checks": ["Plane-wave PAW DFT on slabs in VASP 6.6.1, with no zero-point terms. A learned potential proposed the structures, r²SCAN+rVV10 converged them, and any other method is a single point on those. This sort of step hasn't been checked against measurements. Where 17 saddles from the same search were set against experiments, mostly for small molecules on silicon and metals, r²SCAN+rVV10's energy from the gas was off by 0.38 eV on average (70% of their mean size), and too low in 16. These checks, and any counts of repeated searches, are from calculations in our DFT code, another code. The quickest 26 of 28 steps that were searched afresh in both codes had the same sort of outcome, though in one a search found only a part of the path. Their r²SCAN+rVV10 barriers and other energies differed by a mean 0.018 eV (under 2%), and by at most 0.05 eV but for two reaction energies (0.13 and 0.28 eV), whose searches probably found different products. The other 2 weren't compared. RPBE has no dispersion term, so can put a state that dispersion binds, as it does a large adsorbed molecule, far too high. The methods' agreement is therefore also counted without it."], "members": [{"member": "AlN(0001), with OH on three in four of the top Al atoms and H₂O on the rest; Al and OH", "note": "Its own record lists a doubt. Its path starts with one bond already parted, for which no saddle was located. Its saddle is very loose, or another motion's.", "r²SCAN+rVV10": 0.51, "HSE06-D3(BJ)": 0.51, "rev-vdW-DF2": 0.49, "RPBE": 0.59}, {"member": "AlN(10-10), with one OH on each top Al and one H on each top N; Al and OH", "note": "Its own record lists a doubt. Its path starts with one bond already parted, for which no saddle was located.", "r²SCAN+rVV10": 0.63, "HSE06-D3(BJ)": 0.58, "rev-vdW-DF2": 0.59, "RPBE": 0.7}, {"member": "GaN(10-10), with one OH on each top Ga and one H on each top N; Ga and OH", "note": "Its own record lists a doubt. Its path starts with one bond already parted, for which no saddle was located.", "r²SCAN+rVV10": 0.23, "HSE06-D3(BJ)": 0.23, "rev-vdW-DF2": 0.23, "RPBE": 0.31}, {"member": "hydroxylated MgO(111), with 13.1 bridging OH per nm²; Mg and OH", "note": "Its own record lists a doubt. Its path starts with one bond already parted, for which no saddle was located. Its saddle is very loose, or another motion's.", "r²SCAN+rVV10": 0.98, "HSE06-D3(BJ)": 0.85, "rev-vdW-DF2": 0.78, "RPBE": 0.34}, {"member": "hydroxylated hexagonal La₂O₃(0001), with 10.0 OH per nm²; La and OH", "note": "A path with no barrier was found."}, {"member": "hydroxylated monoclinic ZrO₂(-111), with 2.3 terminal OH, 2.3 bridging OH and 2.3 H₂O per nm²; Zr and OH", "note": "A path with no barrier was found."}, {"member": "hydroxylated monoclinic ZrO₂(001), with 7.5 bridging OH per nm²; Zr and OH", "note": "A path with no barrier was found."}, {"member": "hydroxylated α-Al₂O₃(0001), with 5.1 terminal OH and 5.1 bridging OH per nm²; Al and OH", "note": "Its own record lists a doubt. Its path starts with one bond already parted, for which no saddle was located.", "r²SCAN+rVV10": 0.05, "HSE06-D3(BJ)": 0.05, "rev-vdW-DF2": 0.05, "RPBE": 0.05}, {"member": "hydroxylated α-Al₂O₃(1-102), with 4.1 terminal OH and 4.1 bridging OH per nm²; Al and OH", "note": "A path with no barrier was found."}, {"member": "hydroxylated β-Ga₂O₃(010), with 5.8 terminal OH and 5.8 bridging OH per nm²; Ga and OH", "note": "A path with no barrier was found."}], "agreement": {"margin": 0.03, "all methods but RPBE": {"on_each_member's_sign": {"agree": 5, "disagree": 0}, "on_each_pair's_order": {"agree": 10, "disagree": 0}}, "all methods": {"on_each_member's_sign": {"agree": 5, "disagree": 0}, "on_each_pair's_order": {"agree": 7, "disagree": 2, "too_close_to_tell": 1}}, "HSE06-D3(BJ) against r²SCAN+rVV10": {"on_each_member's_sign": {"agree": 5, "disagree": 0}, "on_each_pair's_order": {"agree": 10, "disagree": 0}, "mean_difference": -0.036, "mean_absolute_difference_as_percent_of_the_mean_size": 7.5, "mean_absolute_difference_in_changes_between_members_as_percent_of_their_mean_size": 13.7}, "rev-vdW-DF2 against r²SCAN+rVV10": {"on_each_member's_sign": {"agree": 5, "disagree": 0}, "on_each_pair's_order": {"agree": 10, "disagree": 0}, "mean_difference": -0.052, "mean_absolute_difference_as_percent_of_the_mean_size": 10.8, "mean_absolute_difference_in_changes_between_members_as_percent_of_their_mean_size": 19.5}, "RPBE against r²SCAN+rVV10": {"on_each_member's_sign": {"agree": 5, "disagree": 0}, "on_each_pair's_order": {"agree": 7, "disagree": 2, "too_close_to_tell": 1}, "mean_difference": -0.082, "mean_absolute_difference_as_percent_of_the_mean_size": 36.2, "mean_absolute_difference_in_changes_between_members_as_percent_of_their_mean_size": 67.3}}}, {"quantity": "the largest rise on the whole way from the reactants to the products, any desorption included, in eV", "methods_and_checks": ["Plane-wave PAW DFT on slabs in VASP 6.6.1, with no zero-point terms. A learned potential proposed the structures, r²SCAN+rVV10 converged them, and any other method is a single point on those. This sort of step hasn't been checked against measurements. Where 17 saddles from the same search were set against experiments, mostly for small molecules on silicon and metals, r²SCAN+rVV10's energy from the gas was off by 0.38 eV on average (70% of their mean size), and too low in 16. These checks, and any counts of repeated searches, are from calculations in our DFT code, another code. The quickest 26 of 28 steps that were searched afresh in both codes had the same sort of outcome, though in one a search found only a part of the path. Their r²SCAN+rVV10 barriers and other energies differed by a mean 0.018 eV (under 2%), and by at most 0.05 eV but for two reaction energies (0.13 and 0.28 eV), whose searches probably found different products. The other 2 weren't compared. RPBE has no dispersion term, so can put a state that dispersion binds, as it does a large adsorbed molecule, far too high. The methods' agreement is therefore also counted without it."], "members": [{"member": "AlN(0001), with OH on three in four of the top Al atoms and H₂O on the rest; Al and OH", "note": "Its own record lists a doubt. Its path starts with one bond already parted, for which no saddle was located. Once what leaves is taken away, Cl133 moves by 2.7 Å and bonds to Al88. No path with both motions was calculated, and one may rise higher.", "r²SCAN+rVV10": 0.59, "HSE06-D3(BJ)": 0.51, "rev-vdW-DF2": 0.54, "RPBE": 0.83}, {"member": "AlN(10-10), with one OH on each top Al and one H on each top N; Al and OH", "note": "Its own record lists a doubt. Its path starts with one bond already parted, for which no saddle was located.", "r²SCAN+rVV10": 0.63, "HSE06-D3(BJ)": 0.58, "rev-vdW-DF2": 0.59, "RPBE": 0.7}, {"member": "GaN(10-10), with one OH on each top Ga and one H on each top N; Ga and OH", "note": "Its own record lists a doubt. Its path starts with one bond already parted, for which no saddle was located.", "r²SCAN+rVV10": 0.63, "HSE06-D3(BJ)": 0.58, "rev-vdW-DF2": 0.54, "RPBE": 0.31}, {"member": "hydroxylated MgO(111), with 13.1 bridging OH per nm²; Mg and OH", "note": "Its own record lists a doubt. Its path starts with one bond already parted, for which no saddle was located. Its saddle is very loose, or another motion's.", "r²SCAN+rVV10": 0.98, "HSE06-D3(BJ)": 0.85, "rev-vdW-DF2": 0.78, "RPBE": 0.4}, {"member": "hydroxylated hexagonal La₂O₃(0001), with 10.0 OH per nm²; La and OH", "note": "No saddle was found. Its own record lists a doubt. Once what leaves is taken away, Cl109 moves by 3.0 Å and bonds to La74 and La80. No path with both motions was calculated, and one may rise higher.", "r²SCAN+rVV10": 0.38, "HSE06-D3(BJ)": 0.28, "rev-vdW-DF2": 0.31, "RPBE": 0.0}, {"member": "hydroxylated monoclinic ZrO₂(-111), with 2.3 terminal OH, 2.3 bridging OH and 2.3 H₂O per nm²; Zr and OH", "note": "No saddle was found.", "r²SCAN+rVV10": 1.19, "HSE06-D3(BJ)": 1.09, "rev-vdW-DF2": 1.05, "RPBE": 0.4}, {"member": "hydroxylated monoclinic ZrO₂(001), with 7.5 bridging OH per nm²; Zr and OH", "note": "A path with no barrier was found. The rise from the adsorbed complex is unknown."}, {"member": "hydroxylated α-Al₂O₃(0001), with 5.1 terminal OH and 5.1 bridging OH per nm²; Al and OH", "note": "Its own record lists a doubt. Its path starts with one bond already parted, for which no saddle was located.", "r²SCAN+rVV10": 0.87, "HSE06-D3(BJ)": 0.73, "rev-vdW-DF2": 0.78, "RPBE": 0.13}, {"member": "hydroxylated α-Al₂O₃(1-102), with 4.1 terminal OH and 4.1 bridging OH per nm²; Al and OH", "note": "No saddle was found. In r²SCAN+rVV10 its surface after the step lies 0.33 eV above the lowest product found, so a better way to the gas may need up to that much less.", "r²SCAN+rVV10": 1.68, "HSE06-D3(BJ)": 1.58, "rev-vdW-DF2": 1.49, "RPBE": 0.92}, {"member": "hydroxylated β-Ga₂O₃(010), with 5.8 terminal OH and 5.8 bridging OH per nm²; Ga and OH", "note": "No saddle was found.", "r²SCAN+rVV10": 0.9, "HSE06-D3(BJ)": 0.76, "rev-vdW-DF2": 0.72, "RPBE": 0.13}], "agreement": {"margin": 0.03, "all methods but RPBE": {"on_each_member's_sign": {"agree": 9, "disagree": 0}, "on_each_pair's_order": {"agree": 32, "disagree": 0, "too_close_to_tell": 4}}, "all methods": {"on_each_member's_sign": {"agree": 8, "disagree": 0, "too_close_to_tell": 1}, "on_each_pair's_order": {"agree": 20, "disagree": 12, "too_close_to_tell": 4}}, "HSE06-D3(BJ) against r²SCAN+rVV10": {"on_each_member's_sign": {"agree": 9, "disagree": 0}, "on_each_pair's_order": {"agree": 34, "disagree": 0, "too_close_to_tell": 2}, "mean_difference": -0.0989, "mean_absolute_difference_as_percent_of_the_mean_size": 11.3, "mean_absolute_difference_in_changes_between_members_as_percent_of_their_mean_size": 9.2}, "rev-vdW-DF2 against r²SCAN+rVV10": {"on_each_member's_sign": {"agree": 9, "disagree": 0}, "on_each_pair's_order": {"agree": 32, "disagree": 0, "too_close_to_tell": 4}, "mean_difference": -0.117, "mean_absolute_difference_as_percent_of_the_mean_size": 13.4, "mean_absolute_difference_in_changes_between_members_as_percent_of_their_mean_size": 16.7}, "RPBE against r²SCAN+rVV10": {"on_each_member's_sign": {"agree": 8, "disagree": 0, "too_close_to_tell": 1}, "on_each_pair's_order": {"agree": 21, "disagree": 12, "too_close_to_tell": 3}, "mean_difference": -0.448, "mean_absolute_difference_as_percent_of_the_mean_size": 59.2, "mean_absolute_difference_in_changes_between_members_as_percent_of_their_mean_size": 98.9}}}, {"quantity": "the saddle's energy from the gas, in eV", "methods_and_checks": ["Plane-wave PAW DFT on slabs in VASP 6.6.1, with no zero-point terms. A learned potential proposed the structures, r²SCAN+rVV10 converged them, and any other method is a single point on those. This sort of step hasn't been checked against measurements. Where 17 saddles from the same search were set against experiments, mostly for small molecules on silicon and metals, r²SCAN+rVV10's energy from the gas was off by 0.38 eV on average (70% of their mean size), and too low in 16. These checks, and any counts of repeated searches, are from calculations in our DFT code, another code. The quickest 26 of 28 steps that were searched afresh in both codes had the same sort of outcome, though in one a search found only a part of the path. Their r²SCAN+rVV10 barriers and other energies differed by a mean 0.018 eV (under 2%), and by at most 0.05 eV but for two reaction energies (0.13 and 0.28 eV), whose searches probably found different products. The other 2 weren't compared. RPBE has no dispersion term, so can put a state that dispersion binds, as it does a large adsorbed molecule, far too high. The methods' agreement is therefore also counted without it."], "members": [{"member": "AlN(0001), with OH on three in four of the top Al atoms and H₂O on the rest; Al and OH", "note": "Its own record lists a doubt. Its path starts with one bond already parted, for which no saddle was located. Its saddle is very loose, or another motion's.", "r²SCAN+rVV10": -0.36, "HSE06-D3(BJ)": -0.38, "rev-vdW-DF2": -0.32, "RPBE": 0.28}, {"member": "AlN(10-10), with one OH on each top Al and one H on each top N; Al and OH", "note": "Its own record lists a doubt. Its path starts with one bond already parted, for which no saddle was located.", "r²SCAN+rVV10": -0.13, "HSE06-D3(BJ)": -0.18, "rev-vdW-DF2": -0.08, "RPBE": 0.58}, {"member": "GaN(10-10), with one OH on each top Ga and one H on each top N; Ga and OH", "note": "Its own record lists a doubt. Its path starts with one bond already parted, for which no saddle was located.", "r²SCAN+rVV10": -0.72, "HSE06-D3(BJ)": -0.7, "rev-vdW-DF2": -0.59, "RPBE": 0.08}, {"member": "hydroxylated MgO(111), with 13.1 bridging OH per nm²; Mg and OH", "note": "Its own record lists a doubt. Its path starts with one bond already parted, for which no saddle was located. Its saddle is very loose, or another motion's.", "r²SCAN+rVV10": -0.12, "HSE06-D3(BJ)": -0.34, "rev-vdW-DF2": -0.26, "RPBE": -0.31}, {"member": "hydroxylated hexagonal La₂O₃(0001), with 10.0 OH per nm²; La and OH", "note": "A path with no barrier was found."}, {"member": "hydroxylated monoclinic ZrO₂(-111), with 2.3 terminal OH, 2.3 bridging OH and 2.3 H₂O per nm²; Zr and OH", "note": "A path with no barrier was found."}, {"member": "hydroxylated monoclinic ZrO₂(001), with 7.5 bridging OH per nm²; Zr and OH", "note": "A path with no barrier was found."}, {"member": "hydroxylated α-Al₂O₃(0001), with 5.1 terminal OH and 5.1 bridging OH per nm²; Al and OH", "note": "Its own record lists a doubt. Its path starts with one bond already parted, for which no saddle was located.", "r²SCAN+rVV10": -0.75, "HSE06-D3(BJ)": -0.73, "rev-vdW-DF2": -0.69, "RPBE": -0.1}, {"member": "hydroxylated α-Al₂O₃(1-102), with 4.1 terminal OH and 4.1 bridging OH per nm²; Al and OH", "note": "A path with no barrier was found."}, {"member": "hydroxylated β-Ga₂O₃(010), with 5.8 terminal OH and 5.8 bridging OH per nm²; Ga and OH", "note": "A path with no barrier was found."}], "agreement": {"margin": 0.03, "all methods but RPBE": {"on_each_member's_sign": {"agree": 5, "disagree": 0}, "on_each_pair's_order": {"agree": 8, "disagree": 0, "too_close_to_tell": 2}}, "all methods": {"on_each_member's_sign": {"agree": 2, "disagree": 3}, "on_each_pair's_order": {"agree": 5, "disagree": 3, "too_close_to_tell": 2}}, "HSE06-D3(BJ) against r²SCAN+rVV10": {"on_each_member's_sign": {"agree": 5, "disagree": 0}, "on_each_pair's_order": {"agree": 8, "disagree": 0, "too_close_to_tell": 2}, "mean_difference": -0.05, "mean_absolute_difference_as_percent_of_the_mean_size": 15.9, "mean_absolute_difference_in_changes_between_members_as_percent_of_their_mean_size": 29.7}, "rev-vdW-DF2 against r²SCAN+rVV10": {"on_each_member's_sign": {"agree": 5, "disagree": 0}, "on_each_pair's_order": {"agree": 8, "disagree": 0, "too_close_to_tell": 2}, "mean_difference": 0.028, "mean_absolute_difference_as_percent_of_the_mean_size": 20.2, "mean_absolute_difference_in_changes_between_members_as_percent_of_their_mean_size": 30.3}, "RPBE against r²SCAN+rVV10": {"on_each_member's_sign": {"agree": 2, "disagree": 3}, "on_each_pair's_order": {"agree": 5, "disagree": 3, "too_close_to_tell": 2}, "mean_difference": 0.522, "mean_absolute_difference_as_percent_of_the_mean_size": 143.7, "mean_absolute_difference_in_changes_between_members_as_percent_of_their_mean_size": 110.8}}}, {"quantity": "the reaction energy, in eV", "methods_and_checks": ["Plane-wave PAW DFT on slabs in VASP 6.6.1, with no zero-point terms. A learned potential proposed the structures, r²SCAN+rVV10 converged them, and any other method is a single point on those. This sort of step hasn't been checked against measurements. Where 17 saddles from the same search were set against experiments, mostly for small molecules on silicon and metals, r²SCAN+rVV10's energy from the gas was off by 0.38 eV on average (70% of their mean size), and too low in 16. These checks, and any counts of repeated searches, are from calculations in our DFT code, another code. The quickest 26 of 28 steps that were searched afresh in both codes had the same sort of outcome, though in one a search found only a part of the path. Their r²SCAN+rVV10 barriers and other energies differed by a mean 0.018 eV (under 2%), and by at most 0.05 eV but for two reaction energies (0.13 and 0.28 eV), whose searches probably found different products. The other 2 weren't compared. RPBE has no dispersion term, so can put a state that dispersion binds, as it does a large adsorbed molecule, far too high. The methods' agreement is therefore also counted without it."], "members": [{"member": "AlN(0001), with OH on three in four of the top Al atoms and H₂O on the rest; Al and OH", "note": "Its own record lists a doubt.", "r²SCAN+rVV10": -0.28, "HSE06-D3(BJ)": -0.41, "rev-vdW-DF2": -0.27, "RPBE": -0.13}, {"member": "AlN(10-10), with one OH on each top Al and one H on each top N; Al and OH", "note": "Its own record lists a doubt.", "r²SCAN+rVV10": -0.17, "HSE06-D3(BJ)": -0.29, "rev-vdW-DF2": -0.17, "RPBE": -0.09}, {"member": "GaN(10-10), with one OH on each top Ga and one H on each top N; Ga and OH", "note": "Its own record lists a doubt.", "r²SCAN+rVV10": -0.58, "HSE06-D3(BJ)": -0.67, "rev-vdW-DF2": -0.54, "RPBE": -0.45}, {"member": "hydroxylated MgO(111), with 13.1 bridging OH per nm²; Mg and OH", "note": "Its own record lists a doubt.", "r²SCAN+rVV10": -0.37, "HSE06-D3(BJ)": -0.55, "rev-vdW-DF2": -0.34, "RPBE": -0.25}, {"member": "hydroxylated hexagonal La₂O₃(0001), with 10.0 OH per nm²; La and OH", "note": "Its own record lists a doubt.", "r²SCAN+rVV10": -1.3, "HSE06-D3(BJ)": -1.45, "rev-vdW-DF2": -1.19, "RPBE": -0.98}, {"member": "hydroxylated monoclinic ZrO₂(-111), with 2.3 terminal OH, 2.3 bridging OH and 2.3 H₂O per nm²; Zr and OH", "note": "It's to the lowest product found, which is at another bond or site than the path. The path's own is -0.42 eV in r²SCAN+rVV10.", "r²SCAN+rVV10": -0.49, "HSE06-D3(BJ)": -0.61, "rev-vdW-DF2": -0.44, "RPBE": -0.41}, {"member": "hydroxylated monoclinic ZrO₂(001), with 7.5 bridging OH per nm²; Zr and OH", "note": "It's to the lowest product found, which is at another bond or site than the path. The path's own is +0.23 eV in r²SCAN+rVV10. r²SCAN+rVV10 chose that product, and in RPBE the record's other one is lower.", "r²SCAN+rVV10": 0.01, "HSE06-D3(BJ)": -0.11, "rev-vdW-DF2": 0.02, "RPBE": 0.07}, {"member": "hydroxylated α-Al₂O₃(0001), with 5.1 terminal OH and 5.1 bridging OH per nm²; Al and OH", "note": "Its own record lists a doubt.", "r²SCAN+rVV10": -0.33, "HSE06-D3(BJ)": -0.42, "rev-vdW-DF2": -0.31, "RPBE": -0.28}, {"member": "hydroxylated α-Al₂O₃(1-102), with 4.1 terminal OH and 4.1 bridging OH per nm²; Al and OH", "note": "It's to the lowest product found, which is at another bond or site than the path. The path's own is -0.01 eV in r²SCAN+rVV10.", "r²SCAN+rVV10": -0.34, "HSE06-D3(BJ)": -0.47, "rev-vdW-DF2": -0.31, "RPBE": -0.28}, {"member": "hydroxylated β-Ga₂O₃(010), with 5.8 terminal OH and 5.8 bridging OH per nm²; Ga and OH", "note": "It's to the lowest product found. The path's own is -0.49 eV in r²SCAN+rVV10.", "r²SCAN+rVV10": -0.61, "HSE06-D3(BJ)": -0.7, "rev-vdW-DF2": -0.56, "RPBE": -0.54}], "agreement": {"margin": 0.03, "all methods but RPBE": {"on_each_member's_sign": {"agree": 9, "disagree": 0, "too_close_to_tell": 1}, "on_each_pair's_order": {"agree": 40, "disagree": 0, "too_close_to_tell": 5}}, "all methods": {"on_each_member's_sign": {"agree": 9, "disagree": 1}, "on_each_pair's_order": {"agree": 40, "disagree": 0, "too_close_to_tell": 5}}, "HSE06-D3(BJ) against r²SCAN+rVV10": {"on_each_member's_sign": {"agree": 9, "disagree": 0, "too_close_to_tell": 1}, "on_each_pair's_order": {"agree": 41, "disagree": 0, "too_close_to_tell": 4}, "mean_difference": -0.122, "mean_absolute_difference_as_percent_of_the_mean_size": 27.2, "mean_absolute_difference_in_changes_between_members_as_percent_of_their_mean_size": 8.6}, "rev-vdW-DF2 against r²SCAN+rVV10": {"on_each_member's_sign": {"agree": 9, "disagree": 0, "too_close_to_tell": 1}, "on_each_pair's_order": {"agree": 41, "disagree": 0, "too_close_to_tell": 4}, "mean_difference": 0.035, "mean_absolute_difference_as_percent_of_the_mean_size": 7.8, "mean_absolute_difference_in_changes_between_members_as_percent_of_their_mean_size": 9.1}, "RPBE against r²SCAN+rVV10": {"on_each_member's_sign": {"agree": 9, "disagree": 0, "too_close_to_tell": 1}, "on_each_pair's_order": {"agree": 41, "disagree": 0, "too_close_to_tell": 4}, "mean_difference": 0.112, "mean_absolute_difference_as_percent_of_the_mean_size": 25.0, "mean_absolute_difference_in_changes_between_members_as_percent_of_their_mean_size": 21.1}}}]}